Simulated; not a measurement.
{"formula": "Gd3TaO7", "space_group": "Pnma", "property": "band gap and magnetic moments under pressure", "method": {"name": "r²SCAN, from cells of slightly less and more volume with the shape and atoms relaxed, at 0 K", "program": "dft", "known_error": "In our tests of r²SCAN on nine mostly stiff crystals without moments, the gap's dE/d ln V was on average 1.0 eV from the measured one and its dE/dP 7 meV per GPa, though a soft crystal's error per GPa can be many times that, and those tests say nothing of a magnet's slopes."}, "notes": ["The slopes leave out spin–orbit coupling, which can change them.", "The remaining notes are on the crystal's structure and ground state.", "In a wide-gap oxide of Ti, V, Nb, Ta, Mo or W, the gap in r²SCAN is typically 0 to 15% below the measured edge of absorption, by our tests.", "r²SCAN can choose the wrong magnetic order, or give one to a crystal that really has none."], "caution": "Some of these results are doubtful; see the notes after them.", "structure": {"cell": {"a": 7.483, "b": 10.683, "c": 7.545}, "sites": [["Gd", "4c", 0.0131, 0.25, 0.2085], ["Gd", "8d", 0.2487, 0.0217, 0.5385], ["Ta", "4c", 0.0014, 0.25, 0.7495], ["O", "4c", 0.2477, 0.25, 0.6686], ["O", "8d", 0.0367, 0.1261, 0.9515], ["O", "8d", 0.0415, 0.6129, 0.4113], ["O", "8d", 0.2432, 0.617, 0.7703]], "relaxed_in": "r²SCAN", "starting_structure": "a calculated one from the Alexandria database"}, "values": {"gap_slope_with_pressure_meV_per_GPa": null, "gap_slope_with_log_volume_eV": null, "least_direct_gap_slope_with_log_volume_eV": 0.8, "log_moment_slope_with_log_volume": 0.02, "hydrostatic_bulk_modulus_GPa": 129}, "ground_state": {"method": "r²SCAN", "program": "dft", "energy_above_hull_meV_per_atom": 6, "band_gap_eV": 3.86, "band_gap_with_spin_orbit_eV": 3.8, "magnetic_order": "antiferromagnetic", "kind_of_order_is_decided_in_this_method": false}, "notes_on_the_results": {"notes": ["With 2% less and more volume (steps of 0.02 in ln V), and the shape and atoms relaxed, in the same magnetic order, the pressure changes by +2.66 and −2.51 GPa, which is a bulk modulus of 129 GPa. Each 1% of volume changes a by 0.24%, b by 0.17% and c by 0.59%.", "The r²SCAN gap changes by −28 meV when squeezed and by +13 meV when stretched. Those make no single slope, as the bottom of the conduction bands moves to another k-point when squeezed. The squeezed side alone gives a dE/d ln V of 1.39 eV and the stretched side 0.67, and neither counts as a result.", "The least direct gap changes by −19 meV when squeezed and by +13 meV when stretched, so its dE/d ln V is 0.80 eV and its dE/dP is −6.2 meV per GPa.", "The integral of the spin density's size, which is 1.92 μB per atom, changes by −0.04% when squeezed and by +0.04% when stretched, so d ln m/d ln V is 0.02.", "A slope of under 1 eV in the volume is within the method's error, so even its sign is unsure.", "The remaining notes are on the crystal's structure and ground state.", "The crystal lies 6 meV per atom above another structure of this formula, one from the Materials Project in space group C222_1.", "The magnetic order is undecided, since the lowest states are too close to rank with confidence.", "The gap depends on the order: in r²SCAN and on the same k-points, another state, with a net moment of 7.0 μB per formula unit, has a gap that is 0.17 eV narrower."]}, "run_times": {"this_property": ["r²SCAN relaxation in a fixed cell, 8 runs (44 atoms, 72 k-points, spin-polarised): from 55 s (3 steps) to 7.0 min (6 steps) on 16 vCPUs, summing to 28 min.", "r²SCAN single point with band energies, 3 runs (44 atoms, 72 k-points, spin-polarised): from 53 s (bands at 40 k-points) to 1.7 min (bands at 39 k-points) on 16 vCPUs, summing to 4.2 min.", "Together these used 8.6 vCPU-hours."]}}